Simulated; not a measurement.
{"formula": "LaHfCo6B4", "space_group": "Pmmm", "property": "Bader charges", "method": {"name": "r²SCAN, with Bader's analysis of the density", "program": "our DFT code", "known_error": "In our tests on over 100 crystals, our DFT code's and VASP's mean charges of an element differed by 0.01 e in the median, and by about 0.3 e at most, in perchlorates, where our DFT code's match a calculation with all the electrons."}, "notes": ["Sites are numbered by element in the order of the structure's list, and are given only where an element's atoms differ by 0.05 e or more.", "A Bader charge is not an oxidation state: in a salt it's usually smaller, and in an alloy it also counts how the atoms share the space.", "Our own script averages the atoms' charges, and gives any maximum of the density on a bond between two like atoms of a non-metal or metalloid to those atoms.", "Electrons between the atoms, as in an electride, count as an atom's unless the density has a maximum there.", "The values leave out spin–orbit coupling.", "The remaining notes are on the crystal's structure and ground state.", "r²SCAN puts the magnetic metals Cr, Fe and Co too low in energy beside many of their compounds, so one that has been made can seem unstable, most of all where that element is among its competing phases.", "r²SCAN can give a metal moments that are too large, or that the real one lacks, and can choose the wrong order."], "values": {"mean_charges_e": {"La": 1.28, "Hf": 1.72, "Co": -0.17, "B": -0.49}, "charges_of_unlike_sites_e": {"Co1": -0.23, "Co2": -0.07, "Co3": -0.19}, "mean_basin_volumes_Å3": {"La": 17.2, "Hf": 12.7, "Co": 11.0, "B": 8.4}}, "structure": {"cell": {"a": 2.939, "b": 5.036, "c": 8.727}, "sites": [["La", "1a", 0, 0, 0], ["Hf", "1g", 0, 0.5, 0.5], ["Co", "1d", 0.5, 0, 0.5], ["Co", "1f", 0.5, 0.5, 0], ["Co", "4v", 0.5, 0.2567, 0.2625], ["B", "2q", 0, 0, 0.3392], ["B", "2r", 0, 0.5, 0.1735]], "relaxed_in": "r²SCAN", "starting_structure": "a calculated one, made by putting other elements into a structure from the Materials Project or the Crystallography Open Database and relaxing it with the learned potential PET-OMat"}, "ground_state": {"method": "r²SCAN", "program": "our DFT code", "energy_above_hull_meV_per_atom": 85, "magnetic_order": "antiferromagnetic"}, "run_times": {"this_property": ["Our DFT code, r²SCAN single point with Bader charges (24 atoms, 330 k-points, spin-polarised): 2.5 min on 16 vCPUs (AMD EPYC)."]}}